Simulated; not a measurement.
{"formula": "Ta2Co3Si", "space_group": "P6_3/mmc", "property": "orbital make-up of the electronic states", "method": {"name": "r²SCAN, with Löwdin's projections of the states", "program": "our DFT code", "known_error": "In our tests on 61 crystals, our DFT code and VASP agreed within 0.05 eV on a centre and 1 point on a share nine times in ten, but another choice of orbitals often changes a share by 10 to 60% of itself, and typically moves a centre by 0.1 eV, or by 0.3 for an early metal's d and 0.7 for a metal's p."}, "notes": ["Our DFT code projects the states on free atoms' orbitals, made orthogonal by Löwdin's method, and our own script averages over energy, so counts and shares are approximate.", "A shell's centre is the mean energy of the middle 80% of its filled states, over all its element's atoms, and its marks are the means around their 10% and 90% points. Its count includes its share of the bonds, so a formally empty shell has one too.", "Energies are from the Fermi level, and states are counted down to −12 eV, or −17 for Ta 5d and Si 3p. A shell may have gaps between its marks, so its centre is a mean and needn't be a level. Weight in a distant band can pull a mark far out, and the centre too.", "Densities of states are of both spins, and are converged to about 5%, except beside narrow peaks and in dips. Those at the Fermi level are averaged over about 0.1 eV, so beside a steep edge they take in its tail.", "The rest of the states lies in shells that aren't named, such as most elements' outer s, or in no orbital, as between the atoms. Most metals' empty p shells aren't projected on, so their neighbours' counts and shares take in part of that weight.", "These states are calculated without spin–orbit coupling, which would split Ta 5d.", "The remaining notes are on the crystal's structure and ground state.", "r²SCAN puts the magnetic metals Cr, Fe and Co too low in energy beside many of their compounds, so one that has been made can seem unstable, most of all where that element is among its competing phases."], "caution": "The crystal's structure or ground state is in some doubt; see the notes after the results.", "values": {"filled_shells": {"Ta 5d": {"electrons_per_atom": 4.1, "centre_eV": -2.87, "lower_mark_eV": -5.7, "upper_mark_eV": -0.5}, "Co 3d": {"electrons_per_atom": 7.9, "centre_eV": -2.14, "lower_mark_eV": -4.1, "upper_mark_eV": -0.6}, "Si 3p": {"electrons_per_atom": 3.1, "centre_eV": -4.58, "lower_mark_eV": -6.9, "upper_mark_eV": -1.4}}, "states_at_the_fermi_level_per_eV_per_atom": 0.91, "mean_states_per_eV_per_atom_in_ranges_from_the_fermi_level": {"−1.5 to 0 eV": 1.14, "−0.3 to 0 eV": 0.95, "0 to 0.3 eV": 0.81, "0 to 1.5 eV": 0.8}, "shares_at_the_fermi_level_percent": {"Co 3d": 50, "Ta 5d": 38, "Si 3p": 3, "the rest": 9}, "states_at_the_fermi_level_per_eV_per_atom_of_its_element": {"Ta 5d": 1.05, "Co 3d": 0.91, "Si 3p": 0.16}}, "structure": {"cell": {"a": 4.806, "c": 7.494}, "sites": [["Ta", "4f", "1/3", "2/3", 0.0599], ["Co", "6h", 0.8308, 0.6616, 0.25], ["Si", "2a", 0, 0, 0]], "relaxed_in": "r²SCAN", "starting_structure": "a calculated one from the Materials Project"}, "ground_state": {"method": "r²SCAN", "program": "our DFT code", "energy_above_hull_meV_per_atom": 14, "magnetic_order": "ferromagnetic", "kind_of_order_is_decided_in_this_method": false}, "notes_on_the_results": {"notes": ["Within 1.5 eV of the Fermi level the density of states, per eV and atom and averaged over about 0.1 eV, is highest (2.07) at −0.80 eV. It stays above half of that from −1.08 to −0.38 eV. Within 1.5 eV of the Fermi level it is lowest (0.29) at +1.45 eV.", "The remaining notes are on the crystal's structure and ground state.", "The magnetic order is undecided, since the lowest states are too close to rank with confidence. DFT often gives a metal weak moments that the real one lacks, so this one's may not be real."]}, "run_times": {"this_property": ["Our DFT code, r²SCAN single point with density of states (12 atoms, 405 k-points, 2,304-point k-mesh for the density of states, spin-polarised): 51 s on 16 vCPUs (AMD EPYC)."]}}